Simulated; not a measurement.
{"formula": "MgTi2O5", "space_group": "C2/c", "property": "Seebeck coefficient against doping and temperature", "of": {"carriers": "electrons"}, "method": {"name": "Boltzmann equation at a constant relaxation time, on r²SCAN's bands with spin–orbit coupling", "program": "The DFT code and BoltzTraP2 26.3.1", "known_error": "In our only tests with gaps over 1 eV in r²SCAN, on three oxides and TiCoSb, whose gaps reach 2.2 eV, it fell short of all 14 measured coefficients, typically by a third."}, "notes": ["BoltzTraP2 interpolated the bands from 335 k-points that symmetry leaves distinct, and misses further points near the edges by about 2 meV.", "Each mass is that of one parabolic band with as many electrons and the same conductivity or Seebeck coefficient.", "The values without an axis are for grains of all orientations side by side. In so low a symmetry the axes are the conductivity's principal ones, which are found anew at each doping and temperature.", "While one sign of carrier conducts, the coefficient depends on how the relaxation time changes with energy, and not on its length. The second set of values has scattering in proportion to the density of states, which in doped crystals missed measurements by more, nearly always falling short, and sometimes had the wrong sign.", "Doping only moves the Fermi level in the static crystal's bands, which is crude at 10²¹ per cm³. Phonon drag and polarons are left out, and whether the crystal can be so doped or so heated isn't calculated.", "The remaining notes are on the crystal's structure and ground state.", "In a wide-gap oxide of Ti, V, Nb, Ta, Mo or W, the gap in r²SCAN is typically 0 to 15% below the measured edge of absorption, by our tests."], "caution": "Some of these results are doubtful; see the notes after them.", "values": {"net_doping_per_cm3": [1e+18, 1e+19, 1e+20, 1e+21], "seebeck_coefficient_microvolt_per_K": {"300 K": [-703, -505, -310, -134], "600 K": [-790, -592, -394, -202], "900 K": [-831, -632, -434, -238]}, "seebeck_coefficient_with_scattering_by_density_of_states_microvolt_per_K": {"300 K": [-641, -443, -248, -80], "600 K": [-732, -533, -336, -147], "900 K": [-783, -585, -387, -193]}, "seebeck_coefficient_by_axis_microvolt_per_K": {"best conducting": {"300 K": [-702, -504, -308, -135], "600 K": [-790, -592, -394, -203], "900 K": [-831, -633, -434, -238]}, "second": {"300 K": [-700, -502, -305, -144], "600 K": [-805, -607, -409, -217], "900 K": [-843, -645, -446, -250]}, "third": {"300 K": [-712, -514, -318, -122], "600 K": [-771, -573, -375, -180], "900 K": [-812, -614, -416, -219]}}, "conductivity_over_relaxation_time_1e18_per_ohm_m_s": {"300 K": [0.01, 0.1, 1.0, 9.0], "600 K": [0.0076, 0.076, 0.75, 6.9], "900 K": [0.0057, 0.057, 0.57, 5.3]}, "conductivity_over_relaxation_time_by_axis_1e18_per_ohm_m_s": {"best conducting": {"300 K": [0.019, 0.19, 1.9, 17], "600 K": [0.014, 0.14, 1.4, 13], "900 K": [0.011, 0.11, 1.1, 10]}, "second": {"300 K": [0.0058, 0.058, 0.57, 5.0], "600 K": [0.0046, 0.046, 0.45, 4.3], "900 K": [0.0037, 0.037, 0.36, 3.5]}, "third": {"300 K": [0.0056, 0.056, 0.55, 5.0], "600 K": [0.0039, 0.039, 0.38, 3.4], "900 K": [0.0027, 0.027, 0.26, 2.4]}}, "fermi_level_above_the_conduction_band_bottom_eV": {"300 K": [-0.15, -0.09, -0.03, 0.05], "600 K": [-0.36, -0.24, -0.12, 0.01], "900 K": [-0.6, -0.42, -0.24, -0.05]}, "conductivity_mass_in_electron_masses": {"300 K": [2.7, 2.7, 2.8, 3.1], "600 K": [3.7, 3.7, 3.8, 4.1], "900 K": [4.9, 4.9, 5.0, 5.3]}, "seebeck_mass_in_electron_masses": {"300 K": [5.1, 5.1, 5.1, 5.2], "600 K": [5.0, 5.0, 5.0, 4.9], "900 K": [4.5, 4.5, 4.5, 4.4]}, "highest_power_factor_over_relaxation_time_1e10_W_per_m_K2_s": {"300 K": 16, "600 K": 28, "900 K": 30}, "doping_at_that_power_factor_per_cm3": {"300 K": 8e+20, "600 K": 1e+21, "900 K": 1e+21}, "seebeck_coefficient_at_that_power_factor_microvolt_per_K": {"300 K": -149, "600 K": -202, "900 K": -238}, "gap_of_these_bands_eV": 3.16}, "structure": {"cell": {"a": 10.004, "b": 5.124, "c": 7, "beta": 110.33}, "sites": [["Mg", "4a", 0, 0, 0], ["Ti", "8f", 0.1343, 0.4843, 0.2216], ["O", "4e", 0, 0.2171, 0.25], ["O", "8f", 0.0864, 0.3518, 0.9458], ["O", "8f", 0.1942, 0.173, 0.6638]], "relaxed_in": "r²SCAN", "starting_structure": "a calculated one from the Open Quantum Materials Database"}, "ground_state": {"method": "r²SCAN", "program": "dft", "energy_above_hull_meV_per_atom": 23, "magnetic_order": "none"}, "notes_on_the_results": {"notes": ["The bands have a gap of 3.16 eV, against a gap of 3.16 eV without spin–orbit coupling.", "Within 0.3 eV of their bottom, the conduction bands have minima at the zone-boundary point k = (0.5, 0.5, −0.5) (2 valleys) and at a point near k = (1, 0.14, 0) (2 valleys, 0.28 eV higher). Here k is in the reciprocal axes of the conventional cell. Valleys with a barrier of under 15 meV between them count as one.", "The highest power factor is sought among the dopings of 10¹⁷ to 10²¹ per cm³ that give the coefficient the carriers' own sign, and leave the Fermi level within 0.5 eV of the gap. At 600 and 900 K it is still rising at one of those limits.", "The remaining notes are on the crystal's structure and ground state.", "The crystal lies 23 meV per atom above another structure of this formula, one from the Materials Project in space group Cmcm."]}, "run_times": {"this_property": ["r²SCAN+SOC single point with band energies, 3 runs (16 atoms, 72 k-points): from 25 s (bands at 72 k-points) to 93 s (bands at 259 k-points) on 16 vCPUs (Intel Xeon), summing to 2.5 min.", "BoltzTraP2, band interpolation and Boltzmann transport (16 atoms, 17 bands, 335 irreducible k-points): 12 s on 4 vCPUs (Intel Xeon).", "BoltzTraP2, band interpolation and search for valleys (16 atoms, 17 bands, 335 irreducible k-points): 4 s on 4 vCPUs (Intel Xeon).", "Together these used 42 vCPU-minutes."]}}